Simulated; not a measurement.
{"formula": "BaSn4", "space_group": "Cmcm", "property": "Bader charges", "method": {"name": "r²SCAN, with Bader's analysis of the density", "program": "our DFT code", "known_error": "In our tests on over 100 crystals, our DFT code's and VASP's mean charges of an element differed by 0.01 e in the median, and by about 0.3 e at most, in perchlorates, where our DFT code's match a calculation with all the electrons."}, "notes": ["Sites are numbered by element in the order of the structure's list, and are given only where an element's atoms differ by 0.05 e or more.", "A Bader charge is not an oxidation state: in a salt it's usually smaller, and in an alloy it also counts how the atoms share the space.", "Our own script averages the atoms' charges, and gives any maximum of the density on a bond between two like atoms of a non-metal or metalloid to those atoms.", "Electrons between the atoms, as in an electride, count as an atom's unless the density has a maximum there.", "The values leave out spin–orbit coupling.", "The remaining notes are on the crystal's structure and ground state.", "r²SCAN puts grey tin, the reference for Sn, about 0.1 eV per atom too far below white tin, the metal (against the real difference in Mehl et al., arXiv:2010.07168). So a metal's formation energy can be about 0.1 eV too high for each Sn atom, as our fit to measured intermetallics also finds, with a wide scatter. That changes its energy above the hull only where elemental Sn is a competing phase."], "structure": {"cell": {"a": 4.64, "b": 17.708, "c": 7.469}, "sites": [["Ba", "4c", 0, 0.3879, 0.25], ["Sn", "4a", 0, 0, 0], ["Sn", "4c", 0, 0.5912, 0.25], ["Sn", "8f", 0, 0.1943, 0.0563]], "relaxed_in": "r²SCAN", "starting_structure": "a calculated one from the Alexandria database"}, "values": {"mean_charges_e": {"Ba": 1.16, "Sn": -0.29}, "charges_of_unlike_sites_e": {"Sn1": -0.32, "Sn2": -0.25, "Sn3": -0.3}, "mean_basin_volumes_Å3": {"Ba": 26.9, "Sn": 31.6}}, "ground_state": {"method": "r²SCAN", "program": "our DFT code", "energy_above_hull_meV_per_atom": 97, "magnetic_order": "none"}, "run_times": {"this_property": ["Our DFT code, r²SCAN single point with Bader charges (10 atoms, 360 k-points): 13 s on 16 vCPUs (AMD EPYC)."]}}